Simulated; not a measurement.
{"formula": "Pt3CuB", "space_group": "R-3m", "property": "electric field gradients and quadrupole couplings", "method": {"name": "r²SCAN", "program": "dft", "known_error": "These runs use's own PAW data, which differ from the ground state's."}, "notes": ["The gradients are for atoms at rest. Vzz is the tensor's principal value of largest size. A coupling is the size of eQVzz/h, for the isotope's tabulated quadrupole moment Q (Stone, IAEA, INDC(NDS)-0833, 2021).", "Spin–orbit coupling is left out, which can move the gradients at and beside Pt. In our tests it moved some heavy elements' by next to nothing, and Bi's in Bi₂Se₃ by over half.", "We haven't compared a gradient at Pt with measurement, so the known error doesn't cover it."], "caution": "Some of these results are doubtful; see the notes after them.", "values": {"sites": {"Pt": {"Vzz_1e21_V_per_m2": -10.9, "asymmetry": 0.13, "Vzz_axis": "at 37° to its shortest bond (to B)"}, "Cu": {"Vzz_1e21_V_per_m2": 2.58, "asymmetry": 0.0, "isotope": "63Cu", "quadrupole_coupling_size_MHz": 13.7, "highest_NQR_line_MHz": 6.86}, "B": {"Vzz_1e21_V_per_m2": -0.36, "asymmetry": 0.0, "isotope": "11B", "quadrupole_coupling_size_MHz": 0.351, "highest_NQR_line_MHz": 0.175}}}, "structure": {"cell": {"a": 5.51, "c": 15.778}, "sites": [["Pt", "18h", 0.1664, 0.8336, 0.4242], ["Cu", "6c", 0, 0, 0.0991], ["B", "6c", 0, 0, 0.3331]], "relaxed_in": "r²SCAN", "starting_structure": "a calculated one from the Alexandria database"}, "ground_state": {"method": "r²SCAN", "program": "dft", "energy_above_hull_meV_per_atom": 14, "magnetic_order": "none"}, "notes_on_the_results": {"notes": ["Among the atoms of Pt, Vzz lies along 3 different directions.", "By Löwdin's projections in the DFT code, Pt's d orbitals hold 8.95 electrons, and dxy + dx²−y² − (dxz + dyz)/2 − dz² is +0.17, with z along the axis of Vzz. These counts move charge from anions to cations, so they compare only between sites with like neighbours, and to about 0.03 electron. A positive imbalance makes Vzz more positive, but uneven p orbitals, which aren't counted, often outweigh it.", "The gradient at Pt is what is left of large parts that cancel.", "At Cu and B, a coarser mesh of k-points may change the gradient by up to a quarter, or by 0.04 × 10²¹ V/m² where it is small.", "The remaining notes are on the crystal's structure and ground state.", "Another structure of this formula, one from OQMD in space group C2/m, lies 12 meV per atom below the crystal."]}, "run_times": {"this_property": ["r²SCAN single point with electric field gradients (10 atoms, 15×15×15 k-mesh): 75 s on 4 vCPUs (Intel Xeon).", "r²SCAN single point with electric field gradients on a coarser k-mesh as a check (10 atoms, 1,600 k-points): 62 s on 4 vCPUs (Intel Xeon).", "r²SCAN single point (10 atoms, 9×9×9 k-mesh): 19 s on 4 vCPUs (AMD EPYC).", "Together these used 10 vCPU-minutes."]}}